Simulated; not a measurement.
{"material": "amorphous Nb₀.₉Hf₀.₁O₂.₄₅ on monolayer WS₂", "family": "amorphous insulators on monolayer channels", "design": {"channel": "WS2", "host": "Nb", "guest": "Hf", "share": 0.1, "nitrogen": 0}, "what": "one periodic stack of amorphous Nb₀.₉Hf₀.₁O₂.₄₅ and monolayer WS₂, with two interfaces", "formula": "Hf3Nb28W12H8O80S24", "method": "A stack is periodic, with one perfect trigonal prismatic sheet of 12 formula units between the two faces of a film of the insulator. The film was melted and quenched alone by the learned potential PET-MAD, with every mass set to 25 u, and four hydrogens on each face, which extra anions balance (two H₂O in an oxide). Restraints kept it within 21 Å, the anions apart, and each hydrogen on an anion near its face. That potential, with D3's dispersion, laid the sheet on the film and set the stack's height. Then r²SCAN+rVV10 relaxed its atoms for up to about eight steps at Γ, and r²SCAN at one other k-point lined up the sheet and the film's middle by the potentials at their atoms. The insulator's edges are medians over 6 cells of the glass alone, which PET-MAD quenched and r²SCAN relaxed. They are from PBE0 with 1/ε∞ of exact exchange, in one snapshot of PET-MAD's zero-point and 300 K vibrations. The sheet is cut from the 2H crystal, as r²SCAN+rVV10 relaxes that. Its edges are the free sheet's in HSE06, each moved as spin–orbit coupling moves r²SCAN's. The code is our DFT code, but for the crystal, the spin–orbit shifts and the glass's ε∞, which are VASP's.", "check_against_measurements": {"summary": "This method failed its check, against 20 barriers for holes by photoemission on MoS₂ and WS₂ of one or more layers. A change of insulator was 1.31 eV off (root mean square), where 0.5 was allowed and predicting no change gives 1.28. The values were 1.0 eV off, and the worst, one each of TiO₂ and ZnO, 2.5 eV. Three changes of channel on silica were 0.95 eV off, against 0.57. Six conduction edges by internal photoemission were from 0.4 eV too low to 1.4 eV too high. These figures are from before hydrogen was tethered to the anions in the melt. The channel's gap, which the barrier for electrons subtracts, is unchecked, as are the density, the permittivity and the bonds.", "properties": {}}, "caveats": ["The barriers rest on the dipoles of the film's faces, which the potential and the assumed amount of hydrogen set, and the standard errors leave that out. The potential feels no long-range field, and nothing keeps a film unpolarised. So a stack's barriers are for the film's middle, between faces whose own can differ by 2 eV. An insulator that is grown on a sheet may meet it quite differently, and its screening of the sheet's gap isn't included.", "A stack has a gap if r²SCAN gives it over 0.3 eV at its one k-point. The others are averaged in, and the mean is unsound if they are the majority.", "By our own rule, a cell is partly crystallised if its cations' strongest Bragg peak is over half a perfect crystal's. Glassy ones have 0.15 to 0.4 of it, and some lie between.", "The hybrid's gaps of these glasses can miss those of real films by about 2 eV either way. Silica's is 9.9 eV against a measured 8.9 (Afanas'ev and Stesmans, 2000).", "The quick quench leaves defects in some films, such as molecules of water, or silicon with under four anions."], "this_stack": {"electron_barrier_ev": -0.243, "hole_barrier_ev": 3.509, "r2scan_gap_at_one_k_point_ev": 1.363}, "mean_of_all_stacks": {"electron_barrier_ev": 0.0, "hole_barrier_ev": 3.264, "percent_with_a_gap": 100.0}, "partly_crystallised": false, "strongest_bragg_peak_of_the_cations": 0.273, "closest_pair_across_without_hydrogen": {"atoms": "S–O", "angstrom": 2.82}, "hydrogens_on_no_anion": 0, "oxygens_with_two_or_more_hydrogens": 2, "quench_ps": 14.1, "structure_from_learned_potential": {"lattice_angstrom": [[10.97, 0.0, 0.0], [-5.485, 9.5, 0.0], [0.0, 0.0, 25.703]], "sites_fractional": [["W", 0.1804, 0.6766, 0.0594], ["S", 0.8468, 0.3432, 0.9994], ["S", 0.8468, 0.3438, 0.1207], ["W", 0.3467, 0.0097, 0.0599], ["S", 0.0131, 0.6763, 0.9987], ["S", 0.0141, 0.6773, 0.1199], ["W", 0.1803, 0.1767, 0.0604], ["S", 0.8464, 0.8434, 0.9989], ["S", 0.8474, 0.8454, 0.1194], ["W", 0.3467, 0.5097, 0.0608], ["S", 0.0143, 0.1772, 0.9996], ["S", 0.0128, 0.1763, 0.1209], ["W", 0.5133, 0.8434, 0.0598], ["S", 0.1808, 0.5085, 0.9994], ["S", 0.1793, 0.5103, 0.1208], ["W", 0.5141, 0.3429, 0.0606], ["S", 0.1806, 0.0114, 0.9991], ["S", 0.1792, 0.0092, 0.1207], ["W", 0.6802, 0.6764, 0.0601], ["S", 0.3489, 0.3443, 0.001], ["S", 0.347, 0.3432, 0.1215], ["W", 0.8464, 0.011, 0.0595], ["S", 0.5126, 0.675, 0.9999], ["S", 0.5145, 0.6776, 0.1209], ["W", 0.6796, 0.1762, 0.0601], ["S", 0.3474, 0.8435, 0.9989], ["S", 0.3464, 0.8428, 0.1205], ["W", 0.847, 0.5101, 0.06], ["S", 0.5134, 0.1771, 0.9993], ["S", 0.5132, 0.176, 0.1211], ["W", 0.014, 0.8435, 0.0595], ["S", 0.6797, 0.5095, 0.9994], ["S", 0.6806, 0.5103, 0.1206], ["W", 0.0133, 0.3429, 0.0601], ["S", 0.6795, 0.0102, 0.999], ["S", 0.6801, 0.0095, 0.1206], ["Nb", 0.4672, 0.0871, 0.7978], ["Nb", 0.9248, 0.9731, 0.5112], ["O", 0.285, 0.2158, 0.411], ["Nb", 0.4974, 0.5241, 0.6712], ["O", 0.1511, 0.3074, 0.3363], ["Nb", 0.8394, 0.8917, 0.3732], ["O", 0.0381, 0.8084, 0.78], ["O", 0.8359, 0.4194, 0.7454], ["O", 0.5382, 0.839, 0.578], ["Nb", 0.3902, 0.8699, 0.6229], ["O", 0.2058, 0.2782, 0.9084], ["O", 0.8475, 0.8865, 0.8252], ["O", 0.9934, 0.1388, 0.4598], ["O", 0.4928, 0.3974, 0.8828], ["O", 0.1698, 0.4259, 0.4375], ["O", 0.4234, 0.9354, 0.3863], ["O", 0.0759, 0.3692, 0.552], ["O", 0.3155, 0.8941, 0.7687], ["Nb", 0.1066, 0.4927, 0.6115], ["O", 0.6109, 0.4272, 0.5007], ["O", 0.9669, 0.6949, 0.6883], ["O", 0.0166, 0.7601, 0.3832], ["O", 0.021, 0.5652, 0.4414], ["O", 0.9682, 0.4037, 0.3551], ["O", 0.0301, 0.0393, 0.3703], ["O", 0.0591, 0.8861, 0.5192], ["O", 0.0211, 0.3343, 0.7738], ["O", 0.4446, 0.5595, 0.6051], ["O", 0.6612, 0.5351, 0.7035], ["O", 0.6026, 0.5756, 0.2822], ["O", 0.7194, 0.2706, 0.5528], ["O", 0.263, 0.8934, 0.67], ["Nb", 0.1427, 0.7773, 0.7233], ["O", 0.7574, 0.0449, 0.6309], ["O", 0.8204, 0.0669, 0.5316], ["O", 0.8671, 0.8469, 0.3009], ["O", 0.8148, 0.1205, 0.8365], ["O", 0.6168, 0.8235, 0.8923], ["O", 0.9539, 0.4929, 0.637], ["O", 0.6289, 0.8299, 0.7644], ["O", 0.2326, 0.8272, 0.4505], ["O", 0.3693, 0.567, 0.3488], ["O", 0.1386, 0.4098, 0.6676], ["O", 0.8825, 0.5736, 0.3029], ["Hf", 0.22, 0.4469, 0.7443], ["O", 0.2235, 0.079, 0.6224], ["O", 0.2721, 0.6706, 0.6183], ["O", 0.5922, 0.66, 0.5012], ["O", 0.2882, 0.3672, 0.8016], ["O", 0.0804, 0.6181, 0.5472], ["O", 0.3286, 0.3575, 0.7049], ["O", 0.8084, 0.8426, 0.5627], ["Nb", 0.6781, 0.0882, 0.5634], ["Nb", 0.435, 0.2874, 0.4696], ["Nb", 0.9254, 0.549, 0.3749], ["O", 0.0987, 0.0921, 0.8328], ["O", 0.6771, 0.5554, 0.5908], ["Nb", 0.2347, 0.0376, 0.554], ["Nb", 0.215, 0.1569, 0.3467], ["O", 0.4671, 0.3399, 0.6361], ["O", 0.2863, 0.9007, 0.5644], ["O", 0.8473, 0.6925, 0.2056], ["O", 0.1666, 0.0689, 0.735], ["O", 0.654, 0.7508, 0.6554], ["O", 0.2397, 0.9933, 0.335], ["Nb", 0.8014, 0.67, 0.2709], ["O", 0.6533, 0.2287, 0.8133], ["Nb", 0.1269, 0.2938, 0.4965], ["O", 0.4025, 0.3275, 0.3229], ["O", 0.3176, 0.3531, 0.5013], ["Nb", 0.3048, 0.2716, 0.8569], ["Nb", 0.7132, 0.9282, 0.6868], ["Nb", 0.5002, 0.5104, 0.3463], ["O", 0.1046, 0.1241, 0.541], ["Nb", 0.6965, 0.608, 0.454], ["Nb", 0.1615, 0.4585, 0.3681], ["O", 0.5237, 0.942, 0.8174], ["O", 0.3615, 0.1214, 0.844], ["O", 0.6953, 0.3479, 0.644], ["O", 0.5077, 0.4558, 0.4198], ["O", 0.8358, 0.85, 0.4515], ["O", 0.4175, 0.6082, 0.7159], ["O", 0.1211, 0.1159, 0.2658], ["O", 0.5576, 0.0044, 0.5009], ["Nb", 0.7006, 0.9258, 0.8306], ["Nb", 0.6096, 0.7128, 0.5722], ["O", 0.5253, 0.0611, 0.6103], ["Nb", 0.6084, 0.3655, 0.5815], ["O", 0.8555, 0.6402, 0.4918], ["O", 0.4309, 0.2188, 0.5474], ["O", 0.3069, 0.0723, 0.4782], ["Nb", 0.8124, 0.4996, 0.6869], ["Hf", 0.4204, 0.7812, 0.7596], ["O", 0.6866, 0.6786, 0.3815], ["O", 0.8986, 0.1519, 0.2711], ["Nb", 0.4401, 0.0145, 0.4522], ["O", 0.742, 0.9724, 0.3631], ["O", 0.3085, 0.611, 0.8077], ["O", 0.1826, 0.6603, 0.3473], ["O", 0.1915, 0.6403, 0.7299], ["O", 0.5364, 0.202, 0.4336], ["O", 0.7575, 0.4902, 0.4046], ["O", 0.7492, 0.1115, 0.7309], ["Nb", 0.8258, 0.2479, 0.7782], ["O", 0.4631, 0.1633, 0.7333], ["Nb", 0.053, 0.7, 0.4935], ["Nb", 0.2166, 0.832, 0.3734], ["O", 0.8834, 0.9533, 0.7199], ["Hf", 0.3291, 0.1805, 0.6859], ["Nb", 0.0047, 0.9568, 0.7739], ["O", 0.5015, 0.8788, 0.6875], ["H", 0.0392, 0.1331, 0.2664], ["H", 0.8279, 0.0801, 0.2934], ["H", 0.0817, 0.0195, 0.2547], ["H", 0.9242, 0.2375, 0.2899], ["H", 0.6491, 0.7709, 0.9124], ["H", 0.3461, 0.5803, 0.8353], ["H", 0.5753, 0.4011, 0.8683], ["H", 0.0358, 0.0826, 0.8608]]}, "structure_after_r2scan": {"lattice_angstrom": [[10.97, 0.0, 0.0], [-5.485, 9.5, 0.0], [0.0, 0.0, 25.703]], "sites_fractional": [["W", 0.187, 0.7058, 0.062], ["S", 0.8534, 0.3726, 0.0014], ["S", 0.8529, 0.3724, 0.1235], ["W", 0.3532, 0.0389, 0.0623], ["S", 0.0199, 0.7057, 0.0011], ["S", 0.0213, 0.706, 0.123], ["W", 0.1864, 0.2061, 0.0625], ["S", 0.853, 0.8725, 0.0013], ["S", 0.8541, 0.8748, 0.123], ["W", 0.353, 0.5384, 0.0631], ["S", 0.0198, 0.2062, 0.0015], ["S", 0.0195, 0.2057, 0.1236], ["W", 0.5202, 0.8731, 0.0626], ["S", 0.1871, 0.5384, 0.0014], ["S", 0.1862, 0.5393, 0.1236], ["W", 0.5196, 0.3722, 0.0625], ["S", 0.1867, 0.0396, 0.0014], ["S", 0.1863, 0.0387, 0.1235], ["W", 0.6874, 0.7058, 0.063], ["S", 0.3536, 0.3731, 0.0021], ["S", 0.3531, 0.3718, 0.124], ["W", 0.8531, 0.0399, 0.0622], ["S", 0.5201, 0.7051, 0.0025], ["S", 0.5205, 0.7062, 0.1239], ["W", 0.6864, 0.2058, 0.0623], ["S", 0.3539, 0.8727, 0.0011], ["S", 0.353, 0.8723, 0.1234], ["W", 0.8534, 0.5393, 0.0624], ["S", 0.5195, 0.2059, 0.0012], ["S", 0.5197, 0.2054, 0.1234], ["W", 0.02, 0.8724, 0.0623], ["S", 0.6865, 0.5392, 0.0015], ["S", 0.6857, 0.5376, 0.1233], ["W", 0.0198, 0.3724, 0.0625], ["S", 0.6862, 0.0393, 0.0011], ["S", 0.6868, 0.0397, 0.1235], ["Nb", 0.4702, 0.0818, 0.7955], ["Nb", 0.9245, 0.9595, 0.5123], ["O", 0.2808, 0.2045, 0.4098], ["Nb", 0.4957, 0.5125, 0.671], ["O", 0.1398, 0.2916, 0.338], ["Nb", 0.8273, 0.8896, 0.3764], ["O", 0.0327, 0.7895, 0.7824], ["O", 0.8331, 0.4086, 0.7433], ["O", 0.5383, 0.8293, 0.5759], ["Nb", 0.3876, 0.8612, 0.6211], ["O", 0.1983, 0.2447, 0.9075], ["O", 0.8483, 0.8791, 0.8232], ["O", 0.9926, 0.1207, 0.46], ["O", 0.4899, 0.3881, 0.8841], ["O", 0.1599, 0.4093, 0.4376], ["O", 0.4231, 0.927, 0.3867], ["O", 0.0775, 0.3596, 0.5525], ["O", 0.318, 0.8897, 0.766], ["Nb", 0.1089, 0.4838, 0.6116], ["O", 0.6072, 0.4182, 0.4996], ["O", 0.9658, 0.6889, 0.6883], ["O", 0.022, 0.7566, 0.3885], ["O", 0.0183, 0.5538, 0.4407], ["O", 0.9626, 0.3951, 0.3528], ["O", 0.024, 0.0237, 0.3703], ["O", 0.0581, 0.8762, 0.5186], ["O", 0.0212, 0.3314, 0.7732], ["O", 0.4433, 0.5462, 0.6038], ["O", 0.6573, 0.5234, 0.7029], ["O", 0.6001, 0.5628, 0.2825], ["O", 0.7215, 0.2642, 0.5518], ["O", 0.2634, 0.8813, 0.6669], ["Nb", 0.1414, 0.7736, 0.7237], ["O", 0.7556, 0.0349, 0.6312], ["O", 0.8293, 0.0646, 0.5341], ["O", 0.838, 0.8473, 0.3028], ["O", 0.8149, 0.1103, 0.8366], ["O", 0.6058, 0.7979, 0.8853], ["O", 0.9554, 0.485, 0.6371], ["O", 0.6275, 0.8191, 0.7629], ["O", 0.2354, 0.8169, 0.4508], ["O", 0.3598, 0.5518, 0.3474], ["O", 0.1412, 0.4018, 0.6672], ["O", 0.8969, 0.5948, 0.3043], ["Hf", 0.2218, 0.4396, 0.7457], ["O", 0.2263, 0.0677, 0.6213], ["O", 0.2752, 0.6611, 0.6154], ["O", 0.5866, 0.6484, 0.5002], ["O", 0.2894, 0.3656, 0.8033], ["O", 0.0771, 0.6082, 0.5463], ["O", 0.3264, 0.344, 0.7063], ["O", 0.8051, 0.8297, 0.5627], ["Nb", 0.6814, 0.0817, 0.5622], ["Nb", 0.4331, 0.2768, 0.4671], ["Nb", 0.9266, 0.5439, 0.3735], ["O", 0.0982, 0.0916, 0.8229], ["O", 0.6786, 0.5453, 0.5901], ["Nb", 0.236, 0.0306, 0.5528], ["Nb", 0.2066, 0.1437, 0.3459], ["O", 0.4646, 0.3289, 0.6351], ["O", 0.2886, 0.8922, 0.5611], ["O", 0.8512, 0.712, 0.2084], ["O", 0.1634, 0.0296, 0.7296], ["O", 0.6502, 0.7376, 0.6541], ["O", 0.238, 0.9848, 0.3355], ["Nb", 0.7996, 0.6773, 0.2723], ["O", 0.6552, 0.2227, 0.8123], ["Nb", 0.1229, 0.2798, 0.4967], ["O", 0.3924, 0.316, 0.3219], ["O", 0.3132, 0.3396, 0.5004], ["Nb", 0.3068, 0.2609, 0.8564], ["Nb", 0.7104, 0.9154, 0.6859], ["Nb", 0.4936, 0.4982, 0.3448], ["O", 0.1042, 0.1131, 0.5421], ["Nb", 0.6947, 0.5992, 0.4532], ["Nb", 0.154, 0.4457, 0.3682], ["O", 0.5269, 0.9379, 0.8137], ["O", 0.3585, 0.1107, 0.8404], ["O", 0.6938, 0.3376, 0.6433], ["O", 0.5053, 0.443, 0.4178], ["O", 0.8281, 0.8365, 0.4531], ["O", 0.415, 0.5981, 0.7146], ["O", 0.118, 0.1098, 0.2652], ["O", 0.5625, 0.9967, 0.5001], ["Nb", 0.6989, 0.9156, 0.8294], ["Nb", 0.604, 0.7016, 0.5711], ["O", 0.5268, 0.052, 0.6085], ["Nb", 0.6073, 0.3562, 0.5807], ["O", 0.8543, 0.6307, 0.4899], ["O", 0.4299, 0.2078, 0.5461], ["O", 0.3045, 0.0624, 0.476], ["Nb", 0.813, 0.4911, 0.6854], ["Hf", 0.4202, 0.7744, 0.7576], ["O", 0.6792, 0.6727, 0.3824], ["O", 0.8945, 0.1409, 0.27], ["Nb", 0.4394, 0.003, 0.4527], ["O", 0.7375, 0.9795, 0.3722], ["O", 0.3066, 0.6068, 0.8065], ["O", 0.1778, 0.6493, 0.3488], ["O", 0.1905, 0.6364, 0.7281], ["O", 0.5368, 0.1925, 0.4341], ["O", 0.7578, 0.4872, 0.4029], ["O", 0.752, 0.1005, 0.7314], ["Nb", 0.8263, 0.2384, 0.7784], ["O", 0.468, 0.1579, 0.7306], ["Nb", 0.0531, 0.691, 0.4923], ["Nb", 0.2159, 0.824, 0.3731], ["O", 0.8817, 0.9395, 0.7176], ["Hf", 0.3274, 0.1694, 0.6859], ["Nb", 0.9988, 0.9375, 0.7721], ["O", 0.5016, 0.8693, 0.6856], ["H", 0.0318, 0.1207, 0.2647], ["H", 0.8182, 0.061, 0.2875], ["H", 0.0982, 0.0293, 0.2442], ["H", 0.9156, 0.2186, 0.2931], ["H", 0.6198, 0.7782, 0.921], ["H", 0.3409, 0.5772, 0.8356], ["H", 0.5802, 0.4155, 0.8688], ["H", 0.0353, 0.0926, 0.8492]]}, "definitions": "The barrier for holes is the channel's valence edge less the insulator's, and that for electrons is the insulator's conduction edge less the channel's. By our own rule, the glass's valence edge passes over one filled level for every 20 anions, which in oxides usually puts it 0.2 to 0.7 eV under the highest, and with nitrogen can put it further. Its conduction edge passes over up to as many empty levels that are spread over fewer than ten atoms.", "run_times": ["r²SCAN and HSE06 on the channel in our DFT code, 2 runs (3 to 12 atoms): 22 to 28 s each on 16 vCPUs (AMD EPYC, Intel Xeon).", "melt, quench and vibrations of the glass with PET-MAD, 6 runs (100 atoms): 1,700 to 2,120 s each on 4 vCPUs (AMD EPYC).", "r²SCAN relaxation of the glass in our DFT code, 6 runs (100 atoms): 446 to 1,122 s each on 16 vCPUs (AMD EPYC, Intel Xeon).", "levels of the glass in our DFT code, once with HSE06 and twice with dielectric-dependent PBE0, 6 runs (100 atoms): 338 to 763 s each on 16 vCPUs (AMD EPYC, Intel Xeon).", "melt and quench of the film with PET-MAD, 16 runs (119 atoms): 1,902 to 2,332 s each on 4 vCPUs (AMD EPYC).", "relaxation of the sheet on the film with PET-MAD and D3, 16 runs (155 atoms): 352 to 698 s each on 4 vCPUs (AMD EPYC).", "r²SCAN+rVV10 relaxation of the stack in our DFT code, 16 runs (155 atoms): 66 to 136 s each on 16 vCPUs (AMD EPYC)."]}